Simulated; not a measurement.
{"formula": "ZrNi2Ir", "space_group": "Pmmn", "property": "plasma frequency and Fermi velocity", "method": {"name": "r²SCAN", "program": "The DFT code and BoltzTraP2 26.3.1", "known_error": "In our tests on 28 metals, its plasma frequencies missed the measured ones by 13% in the median and were mostly too high, most of all in the magnets Fe and FeSn, at 1.7 and 2.6 times the measured."}, "notes": ["BoltzTraP2 interpolated the bands from 777 irreducible k-points. The sums over the Fermi surface are at 300 K, without spin–orbit coupling. The plasma frequency is Drude's, unscreened. All electrons are taken to have one mean free path λ, which isn't calculated. Correlations that make electrons heavier are left out.", "These are the figures of the magnetic order that is given, and can change much with that order."], "caution": "The crystal's structure or ground state is in some doubt; see the notes after the results.", "values": {"plasma_frequency_eV": 3.22, "rms_fermi_velocity_1e5_m_per_s": 2.95, "resistivity_times_mean_free_path_1e-16_ohm_m2": 16.9, "lowest_plasma_frequency_eV": 2.82, "highest_plasma_frequency_eV": 3.67, "resistivity_times_mean_free_path_along_best_axis_1e-16_ohm_m2": 13.2, "resistivity_times_mean_free_path_along_worst_axis_1e-16_ohm_m2": 20.9, "spin_polarisation_of_current_percent": 23}, "structure": {"origin_choice": 2, "cell": {"a": 4.288, "b": 5.43, "c": 4.808}, "sites": [["Zr", "2a", 0.25, 0.25, 0.1509], ["Ni", "4e", 0.25, 0.0111, 0.6492], ["Ir", "2b", 0.25, 0.75, 0.2084]], "relaxed_in": "r²SCAN", "starting_structure": "a calculated one from the Alexandria database"}, "ground_state": {"method": "r²SCAN", "program": "dft", "energy_above_hull_meV_per_atom": 39, "magnetic_order": "ferromagnetic"}, "notes_on_the_results": {"notes": ["The plasma frequency is 3.67 eV along a, 3.10 along b and 2.82 along c, with a root mean square of 3.22.", "The resistivity times λ is 13.2 × 10⁻¹⁶ Ω m² along a, 18.5 along b and 20.9 along c, with a harmonic mean of 16.9.", "The mean plasma frequency is 2.52 eV for the majority spin and 2.00 eV for the minority spin, which add in squares. In these sums the two spins have 0.17 and 0.47 states per eV and atom, with root-mean-square velocities of 4.52 and 2.14 × 10⁵ m/s. With one relaxation time, the current's spin polarisation is 23%, in favour of the majority spin.", "The remaining notes are on the crystal's structure and ground state.", "DFT often gives a metal weak moments that the real one lacks, so this one's may not be real."]}, "run_times": {"this_property": ["r²SCAN single point with band energies, 6 runs (8 atoms, 784 k-points, spin-polarised): from 16 s (bands at 128 k-points) to 49 s (bands at 320 k-points) on 16 vCPUs, summing to 2.9 min.", "BoltzTraP2, band interpolation and Boltzmann transport, 3 runs (8 atoms, 14 bands): from 5 s (128 irreducible k-points) to 9 s (777 irreducible k-points) on 4 vCPUs (AMD EPYC), summing to 19 s.", "Together these used 48 vCPU-minutes."]}}